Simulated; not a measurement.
{"film": "amorphous In–Ga–Zn oxide (In:Ga:Zn = 1:3:6)", "defect": "an added H₂ molecule", "series": "H₂ molecules in amorphous In–Ga–Zn oxide (In:Ga:Zn = 1:3:6), from site to site", "method": "Plane-wave PAW DFT in our DFT code, at the one k-point (¼, ¼, ¼) and at the film's own fixed lattice. r²SCAN found the structures, with the middle of a smooth cutoff at 330 eV in the searches and then at 540 eV. HSE06, DD-PBE0 and HISS are single points at those structures, at 510 eV. DD-PBE0 has 1/ε∞ = 0.288 of exact exchange, by the film's calculated ε∞, and HISS is a double range-separated hybrid. An even number of electrons was relaxed without spin, and then tested for a lower magnetic state in r²SCAN, but in the hybrids only at saddles with a narrow gap. \"HSE06, relaxed\" is no single point, but has each structure converged again in HSE06. At each charge DFT relaxed starting structures about the site, and for a full shell that stayed there a learned potential proposed more. The lowest form at the site was taken, which needn't be the lowest in the cell. Where hops were searched, it then settled, step by step, into any lower minimum that it reaches with its electrons kept, either over less than 0.2 eV or, if that minimum is no hop away, by a way no higher than its lowest hop. Values are for the settled form unless they say otherwise. Only intact H₂ was searched, and a split pair may lie lower. Its turning is treated as a harmonic vibration, which is crude in a wide void. A formation energy has the Fermi level at the conduction edge, counts O from ½O₂ and H from ½H₂ at rest, and has Kumagai and Oba's correction for a charge's images. A level (q/q′) is the Fermi level at which those charges tie. Levels are counted from the same method's conduction edge in the perfect cell, with its atoms at rest, so a negative one is in the gap and a positive one in the band. That edge is at Γ, from a 2×2×2 mesh. Electrons that spread over more than a quarter of the atoms are the band's, and give no value. Atoms' shares and charges, lengths and harmonic wavenumbers are r²SCAN's. A free energy adds the ideal gas and three modes for each atom that comes or goes, and no other change in the film's vibrations or edges. To see whether the glass itself had relaxed, each full shell's form was undone, with any missing O put back in the best of up to 25 holes. A form one hop away wasn't, and may include such a gain. It's the end of one of the lowest few hops, and others may end lower. In, Ga and Zn count as bonded to O within 2.65, 2.35 and 2.5 Å, and to H within 2.45, 2.2 and 2.25. A bond to O is broken or made if it passes that by 0.15 Å on both sides. Coordinates are in Å from the O, the vacant site, the H or the middle of two H.", "film's_making": "The film is modelled by 8 cubic, periodic and stoichiometric cells of 154 atoms, with no surface and no hydrogen of their own. A learned potential cooled each from a melt, at 10 K/ps from 1,900 to 700 K, at no pressure. r²SCAN relaxed the cells to zero pressure, though a cube keeps a shear stress of about 1 GPa, and aged them: it put a vacancy (neutral, and +2) or a proton at each O, or a hydride beside each metal atom, relaxed, undid that and relaxed again, and kept any form that was over 0.04 eV lower with no O–O or metal–metal bond. A wider search can still find lower ones. A sputtered or ALD film isn't made so, and its structure may differ.", "known_errors": "At 34 sites r²SCAN's search was repeated with twice the effort and another seed. Of their 60 forms, 49 kept their energy within 0.05 eV. Seven came out lower, by up to 0.4 eV (about 30% of r²SCAN's gap), and four higher, by up to 0.75. Forms in five compositions were relaxed again in cells eight times as large, in r²SCAN at the lower cutoff and with no new search. Some bare vacancies then gave their electrons to the band, and fell by 0.4 to 1.5 eV (30% of r²SCAN's gap or more), so the small cell can hold forms that a film wouldn't. They were all three neutral ones whose filled level lay within 0.3 eV of the conduction edge, three of 13 from there to 0.7, and seven of nine at +1 within 0.6, but none of 13 deeper forms. With electrons kept at the defect, 39 levels moved by 0.05 eV (root mean square; 4% of that gap), and 81 formation energies by 0.06, but 20 others, in which more than five atoms move over 0.5 Å, by 0.18 (15%). At the same structures, 16 r²SCAN levels differed in VASP by 0.04 eV, and 40 formation energies by 0.07 (root mean squares; 3 and 5% of the gap). From each method's conduction edge, 29 levels lay on average 0.57 eV higher in r²SCAN than in the RPA with G₀W₀'s edge, and 0.40 higher in HSE06 (19 and 14% of G₀W₀'s gap). DD-PBE0's and HISS's differed from the RPA's by 2 and 5% of it (root mean squares), though their gaps are 17% wider.", "lab_check": "We found no measured energy of H₂ in such a film, so that is unchecked. In crystalline ZnO, r²SCAN's harmonic H–H stretch was 1.4% under the one that measured lines imply.", "cell": {"atoms": "In7 Ga21 Zn42 O84", "side_Å": 12.59, "film's_density_g/cm³": 5.44}, "site": "cell 7, site 131, an O that was chosen beside its cell's widest void", "cell's_gap_eV": {"r²SCAN": 1.67, "HSE06": 2.87, "DD-PBE0": 3.94, "HISS": 3.77, "HSE06, relaxed": 2.91}, "charges": [{"charge": "0", "starting_structures": "33, of which 4 went to another place or bonding", "hydrogen_is": "H₂", "hydrogen": [{"nearest_O_Å": 2.373, "other_H_Å": 0.749, "Bader_charge_e": -0.03}, {"nearest_O_Å": 2.31, "other_H_Å": 0.749, "Bader_charge_e": 0.02}], "from_the_chosen_site_Å": 2.57, "film's_change": {"furthest_move": "O by 0.05 Å"}, "atoms_within_3.5_Å_xyz": "H -0.24 -0.10 -0.27; H 0.24 0.10 0.27; O 1.18 -0.36 2.32; O -1.83 -1.23 -1.62; Zn 1.34 1.08 -2.35; O -1.91 2.22 0.70; O 1.49 -0.98 -2.45; Zn -0.36 -1.13 -2.81; O 0.66 2.72 -1.21; Zn 2.35 -1.96 -1.07; O 1.61 -2.82 0.42; Zn -1.30 3.00 -1.00; Zn -1.65 -1.57 2.58; Ga 1.94 -2.03 2.06", "H's_wavenumbers_cm⁻¹": [4289, 470, 412, 282, 240, 184], "formation_energy_eV": {"r²SCAN": 0.0, "HSE06": 0.09, "DD-PBE0": 0.08, "HISS": 0.04, "HSE06, relaxed": 0.09}, "to_add_for_a_free_energy_eV": {"for its H, against 0.05 bar of H₂": {"100 °C": 0.54, "250 °C": 0.73, "400 °C": 0.91}}}], "note_on_the_runs": "A run of rough relaxations has up to four, with the time of all and the steps of the longest.", "run_times": ["rough r²SCAN relaxations of a search, in our DFT code, 11 runs (154 to 156 atoms): 41 to 526 s each on 8 vCPUs (AMD EPYC, Intel Xeon).", "relaxations with a learned potential, and not DFT (156 atoms): 5 s on one shared H100.", "r²SCAN relaxation and single point, in our DFT code (156 atoms): 221 s on 8 vCPUs (AMD EPYC).", "single points in HSE06, DD-PBE0, HISS, with the search for lower states, in our DFT code, 2 runs (154 to 156 atoms): 49 to 51 s each on one H200.", "HSE06 relaxation and single point, in our DFT code, 2 runs (154 to 156 atoms): 24 to 25 s each on one H200.", "r²SCAN force constants by finite differences, in our DFT code (156 atoms): 368 s on 8 vCPUs (AMD EPYC).", "the molecule H₂ in each method, in our DFT code (2 atoms): 46 s on one H200.", "r²SCAN relaxation and single point, in our DFT code (154 atoms): 21 s on one H200.", "single points in r²SCAN, HSE06, DD-PBE0, HISS, with the search for lower states, in our DFT code (154 atoms): 91 s on one H200.", "single points in HSE06, with the search for lower states, in our DFT code (154 atoms): 38 s on one H200."]}